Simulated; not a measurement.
{"formula": "BaTiO3", "space_group": "Pm-3m", "property": "the formation energy and the cohesive energy", "method": {"name": "the RPA on formation and cohesion, starting from the crystal as relaxed in r²SCAN", "program": "VASP 6.6.1", "as_run": ["VASP calculated the energy by the RPA, with exact exchange, on r²SCAN's orbitals, for the structure that r²SCAN relaxed, and moved no atom."], "by_quantity": ["formation energy: RPA; from hcp Ti", "cohesive energy: RPA"], "in_general": "Exact exchange plus correlation in the random-phase approximation (RPA), on r²SCAN's orbitals, for the relaxed crystal, its elements and most free atoms, without vibrations. It takes metals and magnets. In our tests it missed 41 measured formation enthalpies by 0.05 eV per atom on average, and r²SCAN by 0.07. Twelve light insulators' cohesive energies were 0.1 to 0.4 eV per atom below the measurements in Goldzak et al. (2022). VASP gives the exchange and correlation energies. In a second check, our DFT code repeats them for the crystal and most elements, but no free atom. Our own scripts combine and extrapolate runs with several cutoffs, k-meshes, boxes and frozen cores.", "caveats": ["In our tests the RPA bound most nonmagnetic oxides and fluorides too weakly, usually by under 0.1 eV per atom, and at worst by about 0.2.", "The error is judged from the changes with the k-mesh and from tests against a second program. The cohesive energy's error also has an allowance for the free atoms, which is largest, and partly a guess, for an open d shell. Both errors leave out the RPA's own error.", "The RPA's orbitals, r²SCAN's and not PBEsol's, were chosen here partly because they matched measured energies and volumes slightly better, in tests that may have included this crystal."]}, "notes": ["VASP calculated the energy by the RPA, with exact exchange, on r²SCAN's orbitals, for the structure that r²SCAN relaxed, and moved no atom.", "The error is judged from the changes with the k-mesh and from tests against a second program. The cohesive energy's error also has an allowance for the free atoms, which is largest, and partly a guess, for an open d shell. Both errors leave out the RPA's own error. Between two forms of one formula the elements cancel, which usually leaves an error of 0.01 to 0.025 eV per atom. The calculations went as far as 64 k-points for BaTiO₃."], "structure": {"cell": {"a": 3.994}, "sites": [["Ba", "1a", 0, 0, 0], ["Ti", "1b", 0.5, 0.5, 0.5], ["O", "3c", 0, 0.5, 0.5]], "relaxed_in": "r²SCAN", "starting_structure": "a calculated one from the Materials Project"}, "values": {"formation_energy_by_the_RPA_in_eV_per_atom": "-3.36 (from hcp Ti)", "cohesive_energy_by_the_RPA_in_eV_per_atom": 6.11}, "notes_on_the_results": {"notes": ["Formation energy by the RPA: −3.36 ± 0.03 eV per atom, from bcc Ba (space group Im-3m), hcp Ti (space group P6_3/mmc) and O₂ molecules, whose energies were found beforehand. Solid Ba and Ti are as r²SCAN+rVV10 relaxed them.", "r²SCAN itself gives a formation energy of −3.400 eV per atom, from ω-Ti (space group P6/mmm, lower in r²SCAN than its usual form). In our tests the RPA bound most nonmagnetic oxides and fluorides too weakly, usually by under 0.1 eV per atom, and at worst by about 0.2.", "Cohesive energy by the RPA: 6.11 ± 0.13 eV per atom, from free atoms, without zero-point motion. For comparison, it gives 1.80 for bcc Ba, 4.6 ± 0.6 for hcp Ti and 2.46 for O₂ molecules, in eV per atom.", "r²SCAN itself gives a cohesive energy of 6.45 eV per atom. On the same structure as the RPA, exact exchange alone gives 3.3 eV per atom."], "on_the_method": {"uncertainty_of_the_calculation": {"formation energy": "0.03 eV per atom", "cohesive energy": "0.13 eV per atom"}}}, "run_times": {"this_calculation": ["Choice of k-meshes: 2 s on 4 vCPUs (AMD EPYC).", "VASP, r²SCAN ground state, 3 runs (5 atoms): from 22 s (3×3×3 k-mesh) to 43 s (432 k-points) on 16 vCPUs, summing to 87 s.", "VASP, RPA@r²SCAN total energy with its ground state (5 atoms, 3×3×3 k-mesh, 540 eV cutoff, all bands, 360 eV response cutoff): 7.5 min on 32 vCPUs (Intel Xeon).", "VASP, RPA@r²SCAN total energy at reduced cutoffs with its ground state, 2 runs (5 atoms, 400 eV cutoff, bands to 220 eV, 150 eV response cutoff): 50 s (3×3×3 k-mesh) and 4.1 min (4×4×4 k-mesh) on 16 vCPUs.", "Together these used 5.7 vCPU-hours."]}}